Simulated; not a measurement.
{"formula": "ZrPd5Ga2", "space_group": "I4/mmm", "property": "optical response and colour of a metal", "method": {"name": "r²SCAN", "program": "dft", "known_error": "In our tests on 21 metals, its reflectance near 633 nm missed the measured one by 4 percentage points in the median, but by 19 to 28 in copper, TiN and AuAl₂, and in an earlier test by 38 in VN."}, "notes": ["The spectrum is that of independent particles, without local fields or spin–orbit coupling. The free electrons' damping isn't calculated, but taken as 0.1 eV. The transitions between bands are smeared by 0.1 eV, and their lifetimes, which would smooth peaks and dips, are left out.", "A reflectance is a flat surface's at normal incidence, and the colour is that of its mirror reflection in daylight. They and ε are means over polarisations. The film is free-standing and has that mean ε, and the sunlight is AM1.5G. The sphere is far smaller than the wavelength, and a value for a range is a mean over photon energy. The dip is the lowest clear local minimum from 390 to 750 nm, and its place is only rough.", "The lowest plasmon is taken as the first energy at which ε₁ rises through zero with an ε₂ under 2, or under 5 if that zero is sharp. The strongest peak of energy loss can lie far higher. Over 8 eV ε₁ often grazes zero, so the plasmon can be many eV wide, and another zero could have counted. Its energy hasn't been tested against measurement."], "structure": {"cell": {"a": 4.057, "c": 14.79}, "sites": [["Zr", "2a", 0, 0, 0], ["Pd", "2b", 0, 0, 0.5], ["Pd", "8g", 0, 0.5, 0.1356], ["Ga", "4e", 0, 0, 0.2543]], "relaxed_in": "r²SCAN", "starting_structure": "a calculated one, made by putting other elements into a structure from the Materials Project or the Crystallography Open Database and relaxing it with the learned potential PET-OMat"}, "values": {"unscreened_plasma_energy_of_free_electrons_eV": 3.68, "least_unscreened_plasma_energy_over_polarisations_eV": 3.08, "polarisation_of_plasmon_and_onset": "across c", "lowest_plasmon_eV": 12.06, "interband_onset_eV": null, "reflectance_percent": {"450 nm": 61, "550 nm": 53, "633 nm": 48, "650 nm": 48}, "permittivity_at_633_nm": {"ε1": 14, "ε2": 24}, "dip_in_reflectance": {"wavelength_nm": 650, "reflectance_percent": 48}, "interband_ε2": {"0.5 eV": 22, "0.75 eV": 27, "1 eV": 31, "1.25 eV": 27, "1.5 eV": 20, "2 eV": 24, "3 eV": 21, "5 eV": 7.6}, "colour_CIELAB": {"L*": 78, "a*": -2, "b*": -7, "C*": 8}, "sunlight_absorbed_by_an_opaque_piece_percent": 45, "daylight_through_a_10_nm_film_percent": 16, "width_of_hyperbolic_range_eV": 0.0, "absorption_of_a_small_sphere_in_water_um2_per_um3": {"400 to 700 nm": 9.0, "700 to 1350 nm": 5.0}, "mean_interband_ε2_from_800_to_2500_nm": 26}, "ground_state": {"method": "r²SCAN", "program": "dft", "energy_above_hull_meV_per_atom": 24, "magnetic_order": "none"}, "notes_on_the_results": {"notes": ["The free electrons' plasma energy is 3.68 eV (3.9 across c and 3.1 along c). The plasmon is given for light polarised across c, where the crystal conducts best. That polarisation's ε₁ first rises through zero at 0.68 eV, but with an ε₂ of 36 that is too damped to count as a plasmon. The lowest zero that is sharp, or has little loss, is the plasmon at 12.06 eV.", "Up to 8 eV, the mean ε₂ of the transitions between bands has local peaks of 31 at 1.0 eV and 31 at 2.4 eV. For light polarised across c, the ε₂ of the transitions between bands is already over 1 at 0.3 eV, the lowest energy that is looked at, so no onset is given. A clear window, in which it stays under 1 just above the plasmon, is looked for only where the plasmon lies under 5 eV.", "At 633 nm, by axis, ε is 7.6 + 14i across c and 26 + 44i along c. Depending on the polarisation, it reflects 42% across c and 61% along c, a contrast of 19 points.", "Between 0.5 and 5 eV, a small sphere of it in water absorbs with its most prominent peak at 1.85 eV, where its cross-section for each volume is 7.5 μm² per μm³ and ε is 5.6 + 15i for the polarisation that absorbs most. By 5 eV that cross-section has risen further, to 69. The sphere's plasmon needs ε₁ near −3.5 and a small ε₂.", "From 2.37 eV to 2.90 eV, ε₁ is negative for one polarisation and positive for another, and that is the widest of several such stretches. But to count as hyperbolic it has to be larger in size than ε₂ in both, and no such range is 0.05 eV wide. Within that stretch it comes nearest at 2.56 eV, where ε is 8.6 + 25i across c and −13 + 38i along c."]}, "run_times": {"this_property": ["r²SCAN single point with independent-particle optics (8 atoms, 512 k-points, 133 bands, k·p interpolation between the k-points): 1.7 min on 4 vCPUs (AMD EPYC)."]}}